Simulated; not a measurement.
{"formula": "RbVI3", "space_group": "P6_3cm", "property": "effective masses", "method": {"name": "r²SCAN+U+rVV10 without spin–orbit coupling or phonons, as the bare bands' conductivity masses, averaged over each edge's carriers at 300 K", "program": "The DFT code and BoltzTraP2 26.3.1"}, "notes": ["A carrier's mass is the harmonic mean over directions.", "The distance to the next band is the least at one k-point, among the states within 0.1 eV of the edge.", "Spin–orbit coupling on its heavy atoms can change the masses markedly.", "The moments are held in their order, which a real crystal may have lost at 300 K. Another order, even of nearly the same energy, can halve or double a heavy mass.", "These masses can depend strongly on the U, and with the same U two codes differed by a quarter in one of our tests. Real carriers in such a crystal may hop as small polarons, which are left out.", "The remaining notes are on the crystal's structure and ground state.", "In our tests on five chlorides and bromides, the gap in r²SCAN with a U was up to 1.5 eV too narrow.", "r²SCAN+U+rVV10 can choose the wrong magnetic order, or give one to a crystal that really has none."], "caution": "Some of these results are doubtful; see the notes after them.", "values": {"electron_mass_mₑ": 17, "electron_masses_by_direction_mₑ": {"in the ab plane": 36, "along c": 8.1}, "electron_density_of_states_mass_mₑ": 13, "effective_density_of_conduction_states_at_300_K_per_cm3": 1.2e+21, "conduction_bottom_at": "Γ", "distance_to_the_next_conduction_band_of_its_spin_eV": 0.0, "hole_mass_mₑ": 5.5, "hole_masses_by_direction_mₑ": {"in the ab plane": 18, "along c": 2.3}, "hole_density_of_states_mass_mₑ": 3.9, "effective_density_of_valence_states_at_300_K_per_cm3": 2e+20, "valence_top_at": "A", "distance_to_the_next_valence_band_of_its_spin_eV": 0.0}, "structure": {"cell": {"a": 13.767, "c": 6.86}, "sites": [["Rb", "6c", 0.3374, 0, 0], ["V", "2a", 0, 0, 0.1623], ["V", "4b", "1/3", "2/3", 0.3033], ["I", "6c", 0.166, 0, 0.411], ["I", "12d", 0.1683, 0.4995, 0.5541]], "relaxed_in": "r²SCAN+U+rVV10 (U = 1 eV on V)", "starting_structure": "a measured one from the Crystallography Open Database"}, "ground_state": {"method": "r²SCAN+U+rVV10", "program": "dft", "energy_above_hull_meV_per_atom": 2, "magnetic_order": "antiferromagnetic"}, "notes_on_the_results": {"notes": ["Two bands of one spin meet at the conduction bottom, to within 5 meV.", "The remaining notes are on the crystal's structure and ground state.", "In its magnetic order, a distortion shifts atoms by up to 0.02 Å, which is averaged out in the structure that is given."], "on_the_method": {"known_error": "We have no test on magnets or on bands as narrow as its electrons' and holes', whose masses depend strongly on the functional and the U, and whose real carriers often hop as small polarons."}}, "run_times": {"this_property": ["r²SCAN+U+rVV10 single point with band energies, 9 runs (30 atoms, 96 k-points, spin-polarised): from 79 s (bands at 1 k-point) to 10 min (bands at 160 k-points) on 16 vCPUs (AMD EPYC), summing to 55 min.", "BoltzTraP2, band interpolation and Boltzmann transport (30 atoms, 30 bands, 230 irreducible k-points): 8 s on 4 vCPUs (Intel Xeon).", "Together these used 15 vCPU-hours."]}}